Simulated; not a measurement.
{"material": "amorphous Hf₀.₉Si₀.₁O₂ on InAs", "family": "amorphous insulators on silicon, germanium and other cubic channels", "design": {"channel": "InAs", "host": "Hf", "guest": "Si", "share": 0.1, "nitrogen": 0}, "what": "one cell of amorphous Hf₀.₉Si₀.₁O₂", "formula": "Hf30O66Si3", "method": "Quenched from the melt with the learned potential PET-MAD, which also gave the vibrations, and relaxed with its cell in r²SCAN (our DFT code). The gap with vibrations is from one snapshot, so its difference from the gap at rest is noisy. A gap is at Γ. It passes over one filled level for every 20 anions, and up to as many empty ones that are spread over fewer than ten atoms. The optical permittivity is from r²SCAN in VASP.", "check_against_measurements": {"summary": "This method failed its check, against internal photoemission from one group on 12 channels and photoemission from seven groups on silicon. Between channels, a change in the insulator's conduction edge over the channel's valence edge was 0.68 eV off (root mean square), where 0.5 was allowed and predicting no change gives 0.70. A change of insulator was 0.69 eV off for electrons, against 0.64, and 0.87 for holes, against 0.92. Without silica, both were about twice as far off as predicting no change. Against internal photoemission, the conduction edges of insulators other than silica lay 0.5 eV too low on silicon, on average, and 0.5 eV too high on germanium. Barriers for holes were 0.7 eV too high on average, and Al₂O₃'s and HfO₂'s on silicon 0.9 to 2.3 eV too high. Nine of the alloy channels weren't compared, SiGe among them. The channel's gap, which the barrier for electrons subtracts, is unchecked, as are the density, the permittivity and the bonds.", "properties": {}}, "caveats": ["By our own rule, a cell is partly crystallised if its cations' strongest Bragg peak is over half a perfect crystal's. Glassy ones have 0.15 to 0.4 of it, and some lie between.", "The hybrid's gaps of these glasses can miss those of real films by about 2 eV either way. Silica's is 9.9 eV against a measured 8.9 (Afanas'ev and Stesmans, 2000)."], "quench_ps": 13.8, "partly_crystallised": false, "density_g_cm3": 7.673, "optical_permittivity_zz": 3.608, "gap_ev": {"r2scan": 4.45, "hse06": 5.526, "dielectric_dependent_pbe0": 6.54, "dielectric_dependent_pbe0_with_vibrations": 6.087}, "cations": {"Hf": {"anions_around": 6.067, "median_bond_angstrom": 2.095}, "Si": {"anions_around": 4.0, "median_bond_angstrom": 1.628}}, "largest_force_left_ev_angstrom": 0.049, "structure_from_learned_potential": {"lattice_angstrom": [[11.205, 0.0, 0.0], [0.0, 11.205, 0.0], [0.0, 0.0, 11.205]], "sites_fractional": [["Hf", 0.7142, 0.4868, 0.6663], ["O", 0.878, 0.4241, 0.6339], ["O", 0.3253, 0.5495, 0.8954], ["O", 0.3095, 0.0105, 0.8454], ["Hf", 0.3035, 0.8866, 0.4373], ["Hf", 0.7257, 0.6295, 0.914], ["Hf", 0.3808, 0.2236, 0.4041], ["Hf", 0.3809, 0.548, 0.5777], ["O", 0.9073, 0.6209, 0.8824], ["O", 0.6729, 0.9304, 0.1331], ["O", 0.6837, 0.6591, 0.7283], ["Hf", 0.1152, 0.6549, 0.3927], ["O", 0.3885, 0.3676, 0.5392], ["O", 0.1378, 0.8442, 0.363], ["O", 0.1667, 0.4251, 0.0922], ["Hf", 0.9905, 0.9595, 0.3697], ["Hf", 0.346, 0.0237, 0.681], ["O", 0.765, 0.0924, 0.5789], ["Hf", 0.736, 0.3107, 0.9708], ["O", 0.7783, 0.6394, 0.0875], ["O", 0.8893, 0.5985, 0.3173], ["O", 0.6769, 0.827, 0.5123], ["O", 0.173, 0.5867, 0.2388], ["O", 0.474, 0.0849, 0.0614], ["O", 0.2227, 0.5264, 0.6814], ["Hf", 0.5676, 0.7673, 0.6442], ["O", 0.9265, 0.881, 0.522], ["O", 0.7361, 0.8099, 0.9362], ["Hf", 0.823, 0.7287, 0.4432], ["Hf", 0.0304, 0.9232, 0.6585], ["Hf", 0.2451, 0.6692, 0.7932], ["O", 0.7151, 0.4539, 0.8532], ["O", 0.5103, 0.6467, 0.5035], ["O", 0.2456, 0.2019, 0.9981], ["Hf", 0.4863, 0.4572, 0.8949], ["Hf", 0.9044, 0.4595, 0.4536], ["O", 0.8387, 0.2414, 0.8243], ["Hf", 0.1948, 0.352, 0.7283], ["O", 0.3589, 0.3175, 0.7944], ["O", 0.5594, 0.2835, 0.9067], ["Hf", 0.8777, 0.2413, 0.2229], ["O", 0.1684, 0.6857, 0.9676], ["O", 0.8798, 0.8351, 0.3037], ["O", 0.7512, 0.5643, 0.5036], ["O", 0.4147, 0.5954, 0.1895], ["Si", 0.9054, 0.115, 0.8567], ["Hf", 0.503, 0.2799, 0.6681], ["O", 0.7262, 0.1906, 0.1217], ["O", 0.0823, 0.4699, 0.4176], ["O", 0.5008, 0.1614, 0.5275], ["O", 0.0648, 0.2786, 0.6188], ["O", 0.2709, 0.6597, 0.4763], ["Hf", 0.4915, 0.4007, 0.1983], ["O", 0.109, 0.7884, 0.7642], ["O", 0.682, 0.7102, 0.2857], ["Hf", 0.6239, 0.0136, 0.5198], ["Hf", 0.0876, 0.2727, 0.0157], ["O", 0.8972, 0.8599, 0.7797], ["O", 0.6533, 0.4232, 0.0994], ["O", 0.651, 0.9024, 0.7363], ["O", 0.4196, 0.8242, 0.3253], ["O", 0.4566, 0.913, 0.5779], ["O", 0.1904, 0.2504, 0.4123], ["O", 0.0014, 0.1217, 0.96], ["O", 0.0623, 0.0659, 0.5068], ["O", 0.3222, 0.0529, 0.3977], ["Hf", 0.1611, 0.3933, 0.276], ["O", 0.5839, 0.4996, 0.3149], ["Hf", 0.8616, 0.2343, 0.6218], ["Hf", 0.5098, 0.676, 0.3209], ["O", 0.3356, 0.3783, 0.2974], ["Hf", 0.7407, 0.5355, 0.228], ["O", 0.9118, 0.0754, 0.2721], ["Hf", 0.2725, 0.5639, 0.0749], ["O", 0.0577, 0.2633, 0.2071], ["O", 0.5159, 0.4734, 0.7015], ["O", 0.6775, 0.3107, 0.6355], ["Hf", 0.6002, 0.0796, 0.1825], ["O", 0.7899, 0.0316, 0.8859], ["O", 0.3969, 0.6985, 0.7041], ["Hf", 0.7962, 0.814, 0.14], ["O", 0.9031, 0.2732, 0.4538], ["O", 0.8143, 0.3895, 0.2994], ["O", 0.6258, 0.0338, 0.3535], ["O", 0.0943, 0.3612, 0.8605], ["O", 0.9773, 0.6559, 0.5105], ["O", 0.8957, 0.3269, 0.0573], ["O", 0.5529, 0.6085, 0.9458], ["Hf", 0.0021, 0.7556, 0.9156], ["O", 0.504, 0.2327, 0.27], ["O", 0.2526, 0.171, 0.6224], ["Hf", 0.3971, 0.155, 0.9248], ["O", 0.4832, 0.122, 0.7512], ["O", 0.3997, 0.413, 0.0483], ["Si", 0.136, 0.188, 0.53], ["O", 0.2131, 0.9175, 0.6048], ["O", 0.9683, 0.082, 0.7269], ["Si", 0.7627, 0.9019, 0.8285], ["O", 0.9492, 0.8423, 0.0573]]}, "structure_after_r2scan": {"lattice_angstrom": [[10.948, 0.024, -0.081], [0.024, 11.472, 0.097], [-0.081, 0.097, 11.194]], "sites_fractional": [["Hf", 0.7139, 0.4881, 0.6675], ["O", 0.8798, 0.4228, 0.6368], ["O", 0.3204, 0.5413, 0.8889], ["O", 0.3106, 0.0138, 0.8486], ["Hf", 0.3049, 0.8963, 0.4359], ["Hf", 0.7237, 0.631, 0.9131], ["Hf", 0.382, 0.2225, 0.4002], ["Hf", 0.3782, 0.5408, 0.5722], ["O", 0.9085, 0.6242, 0.8793], ["O", 0.6866, 0.942, 0.1318], ["O", 0.6821, 0.6577, 0.7267], ["Hf", 0.111, 0.6554, 0.3814], ["O", 0.3902, 0.3644, 0.5343], ["O", 0.139, 0.8439, 0.3629], ["O", 0.1644, 0.4222, 0.09], ["Hf", 0.9898, 0.9593, 0.3713], ["Hf", 0.3485, 0.0252, 0.685], ["O", 0.7638, 0.0939, 0.5824], ["Hf", 0.7402, 0.3141, 0.9746], ["O", 0.7791, 0.642, 0.0863], ["O", 0.8965, 0.6101, 0.3196], ["O", 0.6751, 0.8253, 0.5111], ["O", 0.1654, 0.583, 0.2296], ["O", 0.4749, 0.0804, 0.0668], ["O", 0.2184, 0.5181, 0.6747], ["Hf", 0.563, 0.7636, 0.64], ["O", 0.9254, 0.8819, 0.5236], ["O", 0.7285, 0.8088, 0.9347], ["Hf", 0.8254, 0.7313, 0.446], ["Hf", 0.0295, 0.9265, 0.6612], ["Hf", 0.2384, 0.6584, 0.7847], ["O", 0.7152, 0.4559, 0.8557], ["O", 0.514, 0.6409, 0.5065], ["O", 0.2507, 0.2042, 0.0002], ["Hf", 0.486, 0.4538, 0.8937], ["Hf", 0.9078, 0.4634, 0.4574], ["O", 0.8332, 0.237, 0.827], ["Hf", 0.1914, 0.3481, 0.7265], ["O", 0.3596, 0.3156, 0.7928], ["O", 0.559, 0.2831, 0.9176], ["Hf", 0.8818, 0.2454, 0.2322], ["O", 0.1696, 0.6812, 0.9614], ["O", 0.8781, 0.8388, 0.3049], ["O", 0.7553, 0.567, 0.505], ["O", 0.4123, 0.5967, 0.1895], ["Si", 0.9021, 0.1126, 0.8604], ["Hf", 0.5018, 0.278, 0.6655], ["O", 0.7288, 0.198, 0.1287], ["O", 0.0854, 0.4726, 0.4171], ["O", 0.4988, 0.1573, 0.5292], ["O", 0.059, 0.2751, 0.6164], ["O", 0.2746, 0.6417, 0.4596], ["Hf", 0.4958, 0.4024, 0.2006], ["O", 0.1108, 0.7898, 0.7613], ["O", 0.6792, 0.7111, 0.2824], ["Hf", 0.6242, 0.0091, 0.5238], ["Hf", 0.0883, 0.2711, 0.0175], ["O", 0.8949, 0.8616, 0.7808], ["O", 0.6581, 0.4272, 0.1029], ["O", 0.6465, 0.9005, 0.7311], ["O", 0.422, 0.823, 0.3329], ["O", 0.4545, 0.9139, 0.5777], ["O", 0.1891, 0.2514, 0.4151], ["O", 0.9965, 0.1231, 0.9683], ["O", 0.0576, 0.0683, 0.5083], ["O", 0.321, 0.0564, 0.3879], ["Hf", 0.1586, 0.3956, 0.2741], ["O", 0.5877, 0.501, 0.3171], ["Hf", 0.8571, 0.2359, 0.6224], ["Hf", 0.5053, 0.6736, 0.3228], ["O", 0.3356, 0.3777, 0.2959], ["Hf", 0.7444, 0.5416, 0.2275], ["O", 0.9091, 0.081, 0.2822], ["Hf", 0.2704, 0.5601, 0.0705], ["O", 0.0638, 0.2589, 0.2096], ["O", 0.5154, 0.4686, 0.7003], ["O", 0.6779, 0.3143, 0.6343], ["Hf", 0.6062, 0.0818, 0.1859], ["O", 0.7855, 0.0279, 0.885], ["O", 0.3902, 0.6931, 0.6968], ["Hf", 0.7963, 0.8136, 0.1397], ["O", 0.89, 0.2782, 0.4518], ["O", 0.8383, 0.4055, 0.2914], ["O", 0.6218, 0.0308, 0.3569], ["O", 0.0909, 0.3547, 0.8581], ["O", 0.9844, 0.6594, 0.5133], ["O", 0.9008, 0.3292, 0.0606], ["O", 0.5486, 0.6043, 0.9431], ["Hf", 0.0031, 0.7567, 0.9137], ["O", 0.5092, 0.236, 0.2696], ["O", 0.2514, 0.1698, 0.6261], ["Hf", 0.4015, 0.1532, 0.9275], ["O", 0.4873, 0.1245, 0.7538], ["O", 0.4007, 0.4179, 0.0506], ["Si", 0.1336, 0.1867, 0.5307], ["O", 0.2141, 0.9234, 0.6037], ["O", 0.9703, 0.0807, 0.7339], ["Si", 0.7578, 0.9019, 0.8285], ["O", 0.9528, 0.8354, 0.0588]]}, "run_times": ["r²SCAN and HSE06 on the channel's crystal in our DFT code (8 atoms): 52 s on 16 vCPUs (AMD EPYC).", "melt, quench and vibrations of the glass with PET-MAD, 6 runs (99 atoms): 1,576 to 2,757 s each on 4 vCPUs (AMD EPYC).", "r²SCAN relaxation of the glass in our DFT code, 6 runs (99 atoms): 158 to 299 s each on 16 vCPUs (AMD EPYC, Intel Xeon).", "levels of the glass in our DFT code, once with HSE06 and twice with dielectric-dependent PBE0, 6 runs (99 atoms): 419 to 753 s each on 16 vCPUs (AMD EPYC, Intel Xeon).", "melt and quench of the insulator on the channel with PET-MAD, 10 runs (250 atoms): 681 to 1,716 s each on 16 vCPUs (AMD EPYC, Intel Xeon).", "r²SCAN relaxation of the stack in our DFT code, 10 runs (250 atoms): 409 to 1,880 s each on 16 vCPUs (AMD EPYC, Intel Xeon)."]}